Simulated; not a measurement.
{"formula": "CaSnSiO5", "space_group": "C2/c", "property": "effective masses", "method": {"name": "r²SCAN without spin–orbit coupling or phonons, as the bare bands' conductivity masses, averaged over each edge's carriers at 300 K", "program": "The DFT code and BoltzTraP2 26.3.1", "known_error": "In our tests against HSE06 with spin–orbit coupling, r²SCAN's mean masses were 8% off for the electrons of 12 semiconductors and 13% off for the holes of nine, which were mostly too light."}, "notes": ["A carrier's mass is the harmonic mean over directions.", "The distance to the next band is the least at one k-point, among the states within 0.1 eV of the edge.", "Coordinates of k are in the reciprocal axes of the conventional cell.", "The remaining notes are on the crystal's structure and ground state.", "The gap in r²SCAN is typically 20 to 30% too narrow, by our tests."], "values": {"electron_mass_mₑ": 0.45, "electron_masses_by_direction_mₑ": {"at 5° from c": 0.41, "along b": 0.46, "at 5° from the normal to the bc plane": 0.47}, "electron_density_of_states_mass_mₑ": 0.44, "effective_density_of_conduction_states_at_300_K_per_cm3": 7.4e+18, "conduction_bottom_at": "Γ", "distance_to_the_next_conduction_band_eV": 2.56, "hole_mass_mₑ": 3.0, "hole_masses_by_direction_mₑ": {"at 21° from a": 1.3, "at 21° from the normal to the ab plane": 4.5, "along b": 22}, "hole_density_of_states_mass_mₑ": 6.8, "effective_density_of_valence_states_at_300_K_per_cm3": 4.4e+20, "valence_top_at": "zone-boundary point k = (0.5, 0.5, 0)", "distance_to_the_next_valence_band_eV": 0.27}, "structure": {"cell": {"a": 6.696, "b": 8.902, "c": 7.172, "beta": 113.48}, "sites": [["Ca", "4e", 0, 0.3369, 0.25], ["Sn", "4a", 0, 0, 0], ["Si", "4e", 0, 0.6812, 0.25], ["O", "4e", 0, 0.0876, 0.25], ["O", "8f", 0.1092, 0.2131, 0.628], ["O", "8f", 0.1752, 0.4333, 0.9124]], "relaxed_in": "r²SCAN", "starting_structure": "a measured one from the Crystallography Open Database"}, "ground_state": {"method": "r²SCAN", "program": "dft", "energy_above_hull_meV_per_atom": 0, "magnetic_order": "none"}, "run_times": {"this_property": ["r²SCAN single point with band energies, 5 runs (16 atoms, 48 k-points): from 8 s (bands at 86 k-points) to 22 s (bands at 300 k-points) on 16 vCPUs (AMD EPYC), summing to 69 s.", "BoltzTraP2, band interpolation and Boltzmann transport (16 atoms, 4 bands, 605 irreducible k-points): 6 s on 4 vCPUs (Intel Xeon).", "Together these used 19 vCPU-minutes."]}}